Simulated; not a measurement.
{"formula": "Mg4HfZn5", "space_group": "P4/mmm", "property": "optical response and colour of a metal", "method": {"name": "r²SCAN", "program": "dft", "known_error": "In our tests on 21 metals, its reflectance near 633 nm missed the measured one by 4 percentage points in the median, but by 19 to 28 in copper, TiN and AuAl₂, and in an earlier test by 38 in VN."}, "notes": ["The spectrum is that of independent particles, without local fields or spin–orbit coupling. The free electrons' damping isn't calculated, but taken as 0.1 eV. The transitions between bands are smeared by 0.1 eV, and their lifetimes, which would smooth peaks and dips, are left out.", "A reflectance is a flat surface's at normal incidence, and the colour is that of its mirror reflection in daylight. They and ε are means over polarisations. The film is free-standing and has that mean ε, and the sunlight is AM1.5G. The sphere is far smaller than the wavelength, and a value for a range is a mean over photon energy.", "The lowest plasmon is taken as the first energy at which ε₁ rises through zero with an ε₂ under 2, or under 5 if that zero is sharp. The strongest peak of energy loss can lie far higher. Over 8 eV ε₁ often grazes zero, so the plasmon can be many eV wide, and another zero could have counted. Its energy hasn't been tested against measurement."], "structure": {"cell": {"a": 3.202, "c": 16.885}, "sites": [["Mg", "2g", 0, 0, 0.2015], ["Mg", "2g", 0, 0, 0.4004], ["Hf", "1a", 0, 0, 0], ["Zn", "1d", 0.5, 0.5, 0.5], ["Zn", "2h", 0.5, 0.5, 0.1035], ["Zn", "2h", 0.5, 0.5, 0.3006]], "relaxed_in": "r²SCAN", "starting_structure": "a calculated one from the Alexandria database"}, "values": {"unscreened_plasma_energy_of_free_electrons_eV": 5.44, "least_unscreened_plasma_energy_over_polarisations_eV": 4.36, "polarisation_of_plasmon_and_onset": "across c", "lowest_plasmon_eV": 13.43, "interband_onset_eV": null, "reflectance_percent": {"450 nm": 70, "550 nm": 73, "633 nm": 74, "650 nm": 75}, "permittivity_at_633_nm": {"ε1": -19, "ε2": 22}, "interband_ε2": {"0.5 eV": 128, "0.75 eV": 105, "1 eV": 65, "1.25 eV": 48, "1.5 eV": 36, "2 eV": 22, "3 eV": 12, "5 eV": 2.9}, "plasmonic_quality_−ε1/ε2_at_633_nm": 0.85, "colour_CIELAB": {"L*": 88, "a*": 1, "b*": 2, "C*": 2}, "sunlight_absorbed_by_an_opaque_piece_percent": 23, "daylight_through_a_10_nm_film_percent": 18, "width_of_hyperbolic_range_eV": 0.0, "absorption_of_a_small_sphere_in_water_um2_per_um3": {"400 to 700 nm": 11, "700 to 1350 nm": 2.2}, "mean_interband_ε2_from_800_to_2500_nm": 73}, "ground_state": {"method": "r²SCAN", "program": "dft", "energy_above_hull_meV_per_atom": 58, "magnetic_order": "none"}, "notes_on_the_results": {"notes": ["The free electrons' plasma energy is 5.44 eV (5.9 across c and 4.4 along c). The plasmon is given for light polarised across c, where the crystal conducts best. With the transitions between bands, the lowest plasmon lies at 13.43 eV, where that polarisation's ε₁ rises through zero and ε₂, with the free electrons' part, is 0.41.", "For light polarised across c, the ε₂ of the transitions between bands is already over 1 at 0.3 eV, the lowest energy that is looked at, so no onset is given. A clear window, in which it stays under 1 just above the plasmon, is looked for only where the plasmon lies under 5 eV.", "The absorption of a small sphere of it in water has no strong, clear peak between 0.5 and 5 eV, but rises to 106 μm² per μm³ by 5 eV. The sphere's plasmon needs ε₁ near −3.5 and a small ε₂."]}, "run_times": {"this_property": ["r²SCAN single point with independent-particle optics (10 atoms, 392 k-points, 122 bands, k·p interpolation between the k-points): 93 s on 4 vCPUs (AMD EPYC)."]}}